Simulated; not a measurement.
{"material": "Pa-3 PdAs₂(110) on Cmce CoGe₂(110)", "family": "joints between two conductors", "design": {"substrate": "CoGe2", "film": "PdAs2", "fit": 1}, "method": "One abrupt interface between two stoichiometric slabs in vacuum, at 0 K, with the film strained to the substrate. Indices are on the axes of each space group's standard setting. Each crystal was relaxed beforehand in r²SCAN+rVV10 in VASP. The learned potential PET-MAD ranked its faces and endings, and with D3 chose the arrangement, and but for magnetic metals and some other magnets set the film's thinning and inner displacements and each slab's far face, which DFT holds as they are. r²SCAN+rVV10 in our DFT code (PAW, 480 eV, dipole correction) relaxed up to 6 Å on each side of the interface, and the same atoms of each slab alone, for up to three pairs of endings. The values are those of the pair with the highest work of separation less the cost of its two cuts, which is the potential's less what the bare slabs gain in DFT. That pair's bare substrate is then looked up in a table, made once beforehand, of the slabs that this library's calculations relaxed for the same cut of that face. The lowest in the same cell and on the same k-mesh is taken, unless one on another mesh, or in a smaller cell that tiles this one, is clearly lower. Any with more paired anions is passed over. The table's slab is run as it stands, in this cell and on this k-mesh, and here it's 0.19 J/m² lower than the search's own. So the work of separation, the substrate's bare levels and the contact potential are that slab's. The bare film is the search's own, and may not be its lowest.", "check_against_measurements": {"summary": "The works were compared with published values for 30 pairs. The 6 pairs of solid elements, whose values rest on estimated surface energies, were 0.27 J/m² off (root mean square), but the 24 of a metal on a carbide, nitride or boride, mostly measured as liquid drops and then raised by 28% (the median by which the solid metals' calculated surface energies exceed their liquids' measured surface tensions), were 1.3 J/m² too high on average, and their differences hardly beat predicting none (1.15 against 1.26 J/m²). The work functions of 41 faces, nearly all of elements, were 0.31 eV off, and 0.11 eV too low on average. Works between other compounds, and the distance, are unchecked. About a fifth of the library was added after this comparison: most of its magnets, ordered alloys and semimetals, every crystal of over 24 atoms, and those with Pr, Nd or a noble gas.", "properties": {"work of separation": {"bar": "missed, with an error in a change of 1.18 J/m², against a bar of 0.45 and 1.44 for predicting no change", "least_change_taken_as_resolved": "1.45 J/m²"}, "contact potential": {"bar": "missed, with an error in a change of 0.41 eV, against a bar of 0.30 and 0.82 for predicting no change", "least_change_taken_as_resolved": "0.45 eV"}}}, "warnings": ["Nothing tests how far the two crystals would react in time, or whether this interface could be grown. Other faces, endings or oxygen contents can give very different values."], "caution": "Some of these results are doubtful; see the notes after them.", "substrate": {"formula": "CoGe2", "space_group": "Cmce", "lattice_lengths_A": [10.748, 5.582, 5.584], "face": "(110)", "cells_in_the_ending": 1, "outer_planes_before_relaxing": "Co, Ge₂ at 0.6 Å, CoGe at 1.3 Å, CoGe at 2.4 Å", "on_the_relaxed_bare_face": "each element's outermost atom lies at a depth of 0.0 Å for Co and 0.1 Å for Ge", "bare_work_function_eV": 4.63}, "film": {"formula": "PdAs2", "space_group": "Pa-3", "lattice_lengths_A": [6.01, 6.01, 6.01], "face": "(110)", "cells_in_the_ending": 1, "outer_planes_before_relaxing": "As, Pd₂As₂ at 1.0 Å, As₂ at 2.1 Å (the cut goes through a plane of As₂, and leaves it partly filled, with As)", "on_the_relaxed_bare_face": "each element's outermost atom lies at a depth of 0.0 Å for As and 1.1 Å for Pd", "note": "The lattice lengths are the unstrained crystal's, and the bare levels the strained film's.", "bare_work_function_eV": 4.83}, "fit": "2 cells of PdAs₂(110) on 3 of CoGe₂(110), with [001] along [1-10], in 101.4 Å² and 162 atoms; the film is strained by +0.8% and −1.5% in the plane and +0.6% along its normal", "values": {"work_of_separation_J_per_m2": 2.32, "shortest_distance_across_A": 2.23, "contact_potential_eV": 0.2}, "standard_errors": {}, "definitions": {"work_of_separation_J_per_m2": "The energy to part the interface into two relaxed slabs, with the film still strained.", "shortest_distance_across_A": "The shortest distance between an atom of the substrate and one of the film.", "contact_potential_eV": "The film's work function less the substrate's, on the bare faces that join."}, "search": ["the learned potential PET-MAD, with D3's dispersion, relaxed 96 placings of 3 pairs of endings, and has a work of separation of 2.55 J/m² for this one, against its own bare slabs", "CoGe₂ ends, before relaxing and in one cell of its face, in Co, Ge₂ at 0.6 Å, CoGe at 1.3 Å, CoGe at 2.4 Å", "PdAs₂ ends, before relaxing and in one cell of its face, in As, Pd₂As₂ at 1.0 Å, As₂ at 2.1 Å (the cut goes through a plane of As₂, and leaves it partly filled, with As)"], "other_endings": ["with CoGe₂ ending in CoGe, Ge₂ at 0.8 Å, CoGe at 1.5 Å, CoGe at 2.6 Å, the search's own cells rank 0.67 J/m² behind in the same DFT, and that pair was taken no further", "with CoGe₂ ending in Ge, CoGe at 1.0 Å, Ge₂ at 1.7 Å, CoGe at 2.4 Å, the search's own cells rank 0.87 J/m² behind in the same DFT, and that pair was taken no further"], "bonding": "shortest distance across 2.23 Å (As–Co, the film's atom first); contacts within 1.17 times their covalent radii and 0.7 Å of both atoms' shortest: As–Co 9.9 per nm² at 2.23–2.56 Å, As–Ge 4.9 per nm² at 2.45–2.70 Å, Pd–Ge 5.9 per nm² at 2.47–2.89 Å, Pd–Co 3.9 per nm² at 2.59–2.89 Å", "structure": {"cell_A": [[0.0, 6.056, 0.0], [-16.752, 0.0, 0.0], [0.0, 0.0, 38.4]], "symbols": "Ge Ge Co Ge Ge Co Ge Ge Co Ge Ge Co Ge Ge Co Ge Ge Co Ge Ge Co Ge Ge Co Ge Ge Co Ge Ge Co Ge Ge Co Ge Ge Co Ge Ge Co Ge Ge Co Ge Ge Co Ge Ge Co Ge Ge Co Ge Ge Co Ge Ge Co Ge Ge Co Ge Ge Co Ge Ge Co Ge Ge Co Ge Ge Co Ge Ge Co Ge Ge Co Ge Ge Co Ge Ge Co Ge Ge Co Ge Ge Co As Pd Pd As As As As Pd Pd As As As As Pd Pd As As As As Pd Pd As As As As Pd Pd As As As As Pd Pd As As As As Pd Pd As As As As Pd Pd As As As As Pd Pd As As As As Pd Pd As As As As Pd Pd As As As As Pd Pd As As As", "substrate_atoms": 90, "positions_from_the_learned_potential_A": [[-9.72, 0.25, 6.71], [-7.25, 0.58, 7.3], [-11.12, 2.07, 7.71], [-9.75, 3.97, 8.03], [-6.97, 3.94, 8.12], [-11.17, 5.83, 8.81], [-9.26, 1.33, 8.99], [-6.46, 1.8, 9.86], [-8.37, 3.31, 10.07], [-9.77, 5.18, 10.62], [-6.98, 5.2, 10.63], [-8.37, 1.06, 11.23], [-10.28, 2.6, 11.44], [-7.49, 3.07, 12.33], [-11.17, 4.6, 12.53], [-9.77, 0.45, 13.1], [-6.98, 0.46, 13.12], [-11.17, 2.36, 13.68], [-9.25, 3.89, 13.9], [-6.48, 4.38, 14.82], [-8.34, 5.91, 14.98], [-9.75, 1.76, 15.56], [-6.99, 1.71, 15.58], [-8.4, 3.68, 16.24], [-10.26, 5.22, 16.25], [-7.48, 5.64, 17.4], [-11.14, 1.06, 17.38], [-9.69, 2.72, 18.23], [-6.88, 2.98, 17.87], [-9.49, 5.01, 18.42], [-4.13, 0.25, 6.71], [-1.66, 0.58, 7.3], [-5.54, 2.07, 7.71], [-4.16, 3.97, 8.03], [-1.39, 3.94, 8.12], [-5.58, 5.83, 8.81], [-3.67, 1.33, 8.99], [-0.88, 1.8, 9.86], [-2.79, 3.31, 10.07], [-4.19, 5.18, 10.62], [-1.4, 5.2, 10.63], [-2.78, 1.06, 11.23], [-4.7, 2.6, 11.44], [-1.91, 3.07, 12.33], [-5.58, 4.6, 12.53], [-4.19, 0.45, 13.1], [-1.4, 0.46, 13.12], [-5.59, 2.37, 13.75], [-3.66, 3.89, 13.9], [-0.89, 4.4, 14.8], [-2.84, 5.91, 15.03], [-4.2, 1.71, 15.57], [-1.37, 1.75, 15.62], [-2.72, 3.62, 16.18], [-4.72, 5.12, 16.39], [-2.05, 5.81, 17.24], [-5.61, 0.99, 17.76], [-4.18, 2.88, 17.93], [-1.56, 2.66, 18.36], [-5.48, 4.67, 18.67], [-15.3, 0.25, 6.71], [-12.83, 0.58, 7.3], [-16.71, 2.07, 7.71], [-15.33, 3.97, 8.03], [-12.56, 3.94, 8.12], [-16.75, 5.83, 8.81], [-14.84, 1.33, 8.99], [-12.04, 1.8, 9.86], [-13.95, 3.31, 10.07], [-15.36, 5.18, 10.62], [-12.57, 5.2, 10.63], [-13.95, 1.06, 11.23], [-15.86, 2.6, 11.44], [-13.07, 3.07, 12.33], [0.0, 4.6, 12.53], [-15.36, 0.45, 13.1], [-12.56, 0.46, 13.12], [-16.75, 2.36, 13.72], [-14.83, 3.91, 13.91], [-12.06, 4.39, 14.82], [-14.0, 5.95, 15.03], [-15.37, 1.77, 15.56], [-12.54, 1.75, 15.55], [-13.88, 3.72, 16.24], [-15.88, 5.27, 16.32], [-13.25, 5.76, 17.37], [-0.01, 1.03, 17.66], [-15.44, 3.05, 17.86], [-12.61, 2.84, 18.01], [-0.43, 4.57, 18.14], [-14.7, 2.91, 31.69], [-9.57, 0.56, 30.64], [-14.05, 0.76, 30.66], [-8.6, 2.84, 30.66], [-10.48, 4.41, 30.92], [-13.84, 4.43, 29.94], [-11.79, 1.36, 29.84], [-7.5, 3.67, 28.53], [-11.68, 3.67, 28.78], [-8.46, 5.94, 28.63], [-14.95, 1.37, 28.52], [-11.7, 6.02, 27.81], [-9.64, 2.96, 27.5], [-13.75, 0.64, 26.5], [-9.62, 0.64, 26.53], [-12.75, 2.97, 26.56], [-14.69, 4.38, 26.48], [-9.59, 4.38, 25.53], [-7.5, 1.35, 25.35], [-11.69, 3.65, 24.4], [-7.47, 3.67, 24.36], [-12.64, 5.96, 24.41], [-10.72, 1.34, 24.41], [-7.46, 5.99, 23.41], [-13.78, 2.9, 23.22], [-9.59, 0.63, 22.31], [-13.74, 0.58, 22.27], [-8.65, 2.94, 22.28], [-10.58, 4.36, 22.3], [-13.78, 4.33, 21.28], [-11.67, 1.37, 21.14], [-7.6, 3.58, 20.16], [-11.67, 3.65, 20.14], [-8.5, 5.86, 20.26], [-14.69, 1.0, 19.17], [-11.41, 5.89, 19.26], [-6.33, 2.91, 31.69], [-1.19, 0.56, 30.64], [-5.68, 0.76, 30.66], [-0.22, 2.84, 30.66], [-2.1, 4.41, 30.92], [-5.47, 4.43, 29.94], [-3.41, 1.36, 29.84], [-15.87, 3.67, 28.53], [-3.31, 3.67, 28.78], [-0.08, 5.94, 28.63], [-6.57, 1.37, 28.52], [-3.32, 6.02, 27.81], [-1.27, 2.96, 27.5], [-5.37, 0.64, 26.5], [-1.24, 0.64, 26.53], [-4.37, 2.97, 26.56], [-6.32, 4.38, 26.48], [-1.22, 4.38, 25.53], [-15.87, 1.35, 25.35], [-3.3, 3.68, 24.34], [-15.86, 3.67, 24.39], [-4.26, 6.01, 24.33], [-2.3, 1.36, 24.33], [-15.85, 5.98, 23.38], [-5.39, 2.98, 23.14], [-1.16, 0.65, 22.15], [-5.39, 0.68, 22.19], [-0.19, 2.97, 22.26], [-2.15, 4.39, 22.21], [-5.45, 4.44, 21.1], [-3.27, 1.4, 21.03], [-15.84, 3.67, 20.21], [-3.29, 3.7, 20.12], [-0.08, 5.95, 19.86], [-6.57, 1.26, 19.97], [-3.75, 0.12, 18.96]], "relaxed_positions_A": [[-9.72, 0.25, 6.71], [-7.25, 0.58, 7.3], [-11.12, 2.07, 7.71], [-9.75, 3.97, 8.03], [-6.97, 3.94, 8.12], [-11.17, 5.83, 8.81], [-9.26, 1.33, 8.99], [-6.46, 1.8, 9.86], [-8.37, 3.31, 10.07], [-9.77, 5.18, 10.62], [-6.98, 5.2, 10.63], [-8.37, 1.06, 11.23], [-10.28, 2.6, 11.44], [-7.49, 3.07, 12.33], [-11.17, 4.6, 12.53], [-9.77, 0.45, 13.1], [-6.98, 0.46, 13.12], [-11.16, 2.38, 13.69], [-9.25, 3.88, 13.91], [-6.48, 4.35, 14.83], [-8.33, 5.86, 15.01], [-9.76, 1.72, 15.57], [-6.99, 1.68, 15.6], [-8.4, 3.63, 16.26], [-10.26, 5.19, 16.3], [-7.48, 5.61, 17.4], [-11.17, 1.01, 17.4], [-9.77, 2.74, 18.2], [-6.89, 2.96, 17.89], [-9.47, 4.98, 18.48], [-4.13, 0.25, 6.71], [-1.66, 0.58, 7.3], [-5.54, 2.07, 7.71], [-4.16, 3.97, 8.03], [-1.39, 3.94, 8.12], [-5.58, 5.83, 8.81], [-3.67, 1.33, 8.99], [-0.88, 1.8, 9.86], [-2.79, 3.31, 10.07], [-4.19, 5.18, 10.62], [-1.4, 5.2, 10.63], [-2.78, 1.06, 11.23], [-4.7, 2.6, 11.44], [-1.91, 3.07, 12.33], [-5.58, 4.6, 12.53], [-4.19, 0.45, 13.1], [-1.4, 0.46, 13.12], [-5.58, 2.38, 13.76], [-3.66, 3.88, 13.91], [-0.88, 4.39, 14.81], [-2.84, 5.85, 15.06], [-4.2, 1.68, 15.58], [-1.37, 1.7, 15.61], [-2.72, 3.57, 16.23], [-4.72, 5.11, 16.39], [-2.03, 5.77, 17.27], [-5.62, 0.97, 17.78], [-4.19, 2.86, 17.96], [-1.53, 2.63, 18.3], [-5.46, 4.66, 18.68], [-15.3, 0.25, 6.71], [-12.83, 0.58, 7.3], [-16.71, 2.07, 7.71], [-15.33, 3.97, 8.03], [-12.56, 3.94, 8.12], [-16.75, 5.83, 8.81], [-14.84, 1.33, 8.99], [-12.04, 1.8, 9.86], [-13.95, 3.31, 10.07], [-15.36, 5.18, 10.62], [-12.57, 5.2, 10.63], [-13.95, 1.06, 11.23], [-15.86, 2.6, 11.44], [-13.07, 3.07, 12.33], [0.0, 4.6, 12.53], [-15.36, 0.45, 13.1], [-12.56, 0.46, 13.12], [-16.74, 2.38, 13.74], [-14.83, 3.89, 13.92], [-12.06, 4.36, 14.84], [-13.99, 5.89, 15.03], [-15.37, 1.73, 15.58], [-12.56, 1.72, 15.55], [-13.9, 3.68, 16.29], [-15.88, 5.23, 16.35], [-13.23, 5.7, 17.37], [0.0, 0.96, 17.68], [-15.46, 2.99, 17.9], [-12.63, 2.78, 18.07], [-0.42, 4.55, 18.21], [-14.68, 2.93, 31.71], [-9.54, 0.58, 30.66], [-14.03, 0.77, 30.68], [-8.57, 2.86, 30.68], [-10.46, 4.42, 30.94], [-13.82, 4.44, 29.96], [-11.76, 1.38, 29.86], [-7.47, 3.69, 28.55], [-11.66, 3.68, 28.8], [-8.43, 5.95, 28.65], [-14.92, 1.39, 28.54], [-11.67, 6.04, 27.83], [-9.62, 2.98, 27.52], [-13.72, 0.66, 26.52], [-9.59, 0.66, 26.55], [-12.72, 2.98, 26.58], [-14.67, 4.4, 26.5], [-9.57, 4.4, 25.55], [-7.47, 1.37, 25.37], [-11.66, 3.66, 24.43], [-7.44, 3.68, 24.38], [-12.63, 5.97, 24.43], [-10.69, 1.35, 24.43], [-7.42, 5.99, 23.43], [-13.74, 2.93, 23.25], [-9.56, 0.63, 22.34], [-13.72, 0.59, 22.31], [-8.62, 2.94, 22.29], [-10.56, 4.36, 22.33], [-13.77, 4.35, 21.28], [-11.65, 1.37, 21.16], [-7.57, 3.6, 20.17], [-11.65, 3.66, 20.18], [-8.48, 5.88, 20.28], [-14.67, 0.95, 19.17], [-11.36, 5.88, 19.31], [-6.3, 2.93, 31.71], [-1.17, 0.58, 30.66], [-5.65, 0.77, 30.68], [-0.2, 2.86, 30.68], [-2.08, 4.42, 30.94], [-5.44, 4.44, 29.96], [-3.39, 1.38, 29.86], [-15.85, 3.69, 28.55], [-3.28, 3.68, 28.8], [-0.06, 5.95, 28.65], [-6.55, 1.39, 28.54], [-3.3, 6.04, 27.83], [-1.24, 2.98, 27.52], [-5.34, 0.66, 26.52], [-1.22, 0.66, 26.55], [-4.35, 2.98, 26.58], [-6.29, 4.4, 26.5], [-1.19, 4.4, 25.55], [-15.85, 1.37, 25.37], [-3.28, 3.7, 24.36], [-15.84, 3.68, 24.42], [-4.24, 6.02, 24.36], [-2.27, 1.37, 24.35], [-15.83, 5.98, 23.41], [-5.36, 3.01, 23.14], [-1.14, 0.65, 22.18], [-5.35, 0.69, 22.21], [-0.17, 2.97, 22.3], [-2.14, 4.38, 22.24], [-5.41, 4.49, 21.1], [-3.23, 1.39, 21.03], [-15.84, 3.67, 20.25], [-3.24, 3.7, 20.11], [-0.08, 5.97, 19.89], [-6.56, 1.29, 19.99], [-3.75, 0.12, 18.96]], "largest_force_eV_per_A": 0.049}, "notes_on_the_results": {"warnings": ["The joined cell has rearranged, moving an atom of Co in CoGe₂ by 1.7 Å, and another search could end elsewhere.", "The crystals have begun to react or mix, and the values include that. These atoms have lost at least half of their shortest bonds to their own crystal, and are bonded to the other: 1 As of PdAs₂ (from Pd to Ge).", "Alone, the slab of CoGe₂ has rearranged, moving an atom of Co by 2.6 Å. Its bare levels are that slab's, and the work is measured against it.", "The method joins the film to the table's slab again only where under 0.5 J/m² of work is left, so this joined cell is the search's own, and may not be the lowest. A lower one would have a higher work, and could have another line-up and dipole.", "The comparison with measurements had each search's own bare slabs and joined cell, so it doesn't test a work that is found this way."]}, "run_times": ["structure search with the learned potential PET-MAD and D3 (162 atoms): 548 s on 16 vCPUs (AMD EPYC).", "r²SCAN+rVV10 relaxation of a slab in our DFT code, 7 runs (72 to 162 atoms): 189 to 1,735 s each on 16 vCPUs (AMD EPYC, Intel Xeon).", "r²SCAN+rVV10 single point of a slab in our DFT code, 7 runs (72 to 162 atoms): 60 to 525 s each on 16 vCPUs (AMD EPYC).", "r²SCAN+rVV10 single point of the table's slab in our DFT code (90 atoms): 109 s on 16 vCPUs (AMD EPYC)."]}